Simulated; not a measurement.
{"formula": "CsVO2(SO4)", "space_group": "Pbcm", "property": "electric field gradients and quadrupole couplings", "method": {"name": "r²SCAN", "program": "dft", "known_error": "In our tests on 74 crystals, 83 quadrupole couplings of various elements lay typically 10% from the measured ones, and within 25% four times in five, though small ones can be far off."}, "notes": ["The gradients are for atoms at rest. Vzz is the tensor's principal value of largest size. A coupling is the size of eQVzz/h, for the isotope's tabulated quadrupole moment Q (Stone, IAEA, INDC(NDS)-0833, 2021). A site's number counts its element's sites in the structure's order.", "The remaining notes are on the crystal's structure and ground state.", "A measured crystal that otherwise matches it is reported with a distortion to a lower symmetry, which the calculated one lacks.", "In our tests on thirteen oxides of pentavalent V, the gap in r²SCAN was from 13% narrower than the measured one to 30% wider, and more often wider."], "caution": "Some of these results are doubtful; see the notes after them.", "values": {"sites": {"Cs": {"Vzz_1e21_V_per_m2": -5.56, "asymmetry": 0.13, "isotope": "133Cs", "quadrupole_coupling_size_MHz": 0.462, "highest_NQR_line_MHz": 0.099}, "V": {"Vzz_1e21_V_per_m2": -6.48, "asymmetry": 0.95, "Vzz_axis": "at 90° to its shortest bond (to O)", "isotope": "51V", "quadrupole_coupling_size_MHz": 8.15, "highest_NQR_line_MHz": 1.58}, "S": {"Vzz_1e21_V_per_m2": -4.69, "asymmetry": 0.96, "isotope": "33S", "quadrupole_coupling_size_MHz": 7.88, "highest_NQR_line_MHz": 4.51}, "O1": {"Vzz_1e21_V_per_m2": 2.85, "asymmetry": 0.34, "isotope": "17O", "quadrupole_coupling_size_MHz": 1.77, "highest_NQR_line_MHz": 0.518}, "O2": {"Vzz_1e21_V_per_m2": 12.2, "asymmetry": 0.13, "isotope": "17O", "quadrupole_coupling_size_MHz": 7.56, "highest_NQR_line_MHz": 2.26}, "O3": {"Vzz_1e21_V_per_m2": 12.7, "asymmetry": 0.13, "isotope": "17O", "quadrupole_coupling_size_MHz": 7.86, "highest_NQR_line_MHz": 2.35}, "O4": {"Vzz_1e21_V_per_m2": -4.37, "asymmetry": 0.42, "isotope": "17O", "quadrupole_coupling_size_MHz": 2.71, "highest_NQR_line_MHz": 0.786}, "O5": {"Vzz_1e21_V_per_m2": 13.8, "asymmetry": 0.31, "isotope": "17O", "quadrupole_coupling_size_MHz": 8.54, "highest_NQR_line_MHz": 2.52}}}, "structure": {"cell": {"a": 5.128, "b": 17.496, "c": 6.567}, "sites": [["Cs", "4d", 0.0369, 0.0892, 0.25], ["V", "4c", 0.5524, 0.25, 0], ["S", "4d", 0.4343, 0.9044, 0.25], ["O", "4c", 0.8606, 0.25, 0], ["O", "4d", 0.1533, 0.9128, 0.25], ["O", "4d", 0.421, 0.475, 0.25], ["O", "4d", 0.4325, 0.2279, 0.25], ["O", "8e", 0.4827, 0.1424, 0.5646]], "relaxed_in": "r²SCAN", "starting_structure": "a measured one from the Crystallography Open Database"}, "ground_state": {"method": "r²SCAN", "program": "dft", "energy_above_hull_meV_per_atom": 0, "magnetic_order": "none"}, "notes_on_the_results": {"notes": ["By Löwdin's projections, V's d orbitals hold 3.21 electrons, and dxy + dx²−y² − (dxz + dyz)/2 − dz² is +0.08, with z along the axis of Vzz. These counts move charge from anions to cations, so they compare only between sites with like neighbours, and to about 0.03 electron. A positive imbalance makes Vzz more positive, but uneven p orbitals, which aren't counted, often outweigh it.", "Where the asymmetry is near 1, Vzz's sign and axis say little.", "The remaining notes are on the crystal's structure and ground state.", "The crystal's relaxation began in space group Pbca with 72 atoms in the primitive cell, and ended within 0.03 Å of the higher symmetry of space group Pbcm."]}, "run_times": {"this_property": ["r²SCAN single point with electric field gradients (36 atoms, 72 k-points): 22 s on 16 vCPUs (Intel Xeon).", "r²SCAN single point (36 atoms, 72 k-points): 17 s on 16 vCPUs (AMD EPYC).", "Together these used 10 vCPU-minutes."]}}